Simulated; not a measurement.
{"formula": "Ba3CaGe2", "space_group": "Ibam", "property": "Seebeck coefficient against doping and temperature", "of": {"carriers": "electrons"}, "method": {"name": "Boltzmann equation at a constant relaxation time, on r²SCAN's bands with spin–orbit coupling", "program": "The DFT code and BoltzTraP2 26.3.1", "known_error": "In our tests on 18 doped crystals with gaps under 1 eV in r²SCAN, it missed 76 measured coefficients by 24 μV/K in the median, and nine in ten by under 100. Our checks add no k-points between the lines that a note describes, so a value can occasionally be off by several times what they show, above all where many bands cross near an edge, as in a supercell."}, "notes": ["The undoped values hang on the gap, and the coefficient above all on the assumption that electrons and holes have the same relaxation time.", "Each mass is that of one parabolic band with as many electrons and the same conductivity or Seebeck coefficient. Those are of the electrons alone, and count the undoped crystal's own among them.", "The values without an axis are for grains of all orientations side by side.", "While one sign of carrier conducts, the coefficient depends on how the relaxation time changes with energy, and not on its length. The second set of values has scattering in proportion to the density of states, which in doped crystals missed measurements by more, nearly always falling short, and sometimes had the wrong sign.", "Doping only moves the Fermi level in the static crystal's bands, which is crude at 10²¹ per cm³. Phonon drag and polarons are left out, and whether the crystal can be so doped or so heated isn't calculated."], "caution": "Some of these results are doubtful; see the notes after them.", "values": {"net_doping_per_cm3": [1e+18, 1e+19, 1e+20, 1e+21], "seebeck_coefficient_microvolt_per_K": {"300 K": [-288, -143, -50, null], "600 K": [-90, -183, -100, -66], "900 K": [-45, -91, -144, -90]}, "seebeck_coefficient_with_scattering_by_density_of_states_microvolt_per_K": {"300 K": [-236, -81, -3, null], "600 K": [-154, -135, -20, 27], "900 K": [-110, -111, -48, 33]}, "seebeck_coefficient_by_axis_microvolt_per_K": {"a": {"300 K": [-292, -143, -50, null], "600 K": [-85, -182, -101, -48], "900 K": [-33, -81, -140, -67]}, "b": {"300 K": [-284, -155, -46, null], "600 K": [16, -151, -83, -207], "900 K": [52, -8, -152, -213]}, "c": {"300 K": [-284, -140, -50, null], "600 K": [-118, -189, -102, -56], "900 K": [-82, -120, -146, -80]}}, "conductivity_over_relaxation_time_1e18_per_ohm_m_s": {"300 K": [0.14, 1.1, 6.8, null], "600 K": [0.61, 1.1, 6.2, 26], "900 K": [1.8, 1.9, 5.3, 24]}, "conductivity_over_relaxation_time_by_axis_1e18_per_ohm_m_s": {"a": {"300 K": [0.2, 1.6, 10, null], "600 K": [0.89, 1.6, 9.0, 36], "900 K": [2.7, 2.9, 7.8, 32]}, "b": {"300 K": [0.027, 0.23, 1.6, null], "600 K": [0.16, 0.24, 1.3, 7.4], "900 K": [0.5, 0.51, 1.2, 8.5]}, "c": {"300 K": [0.19, 1.5, 9.0, null], "600 K": [0.79, 1.4, 8.1, 36], "900 K": [2.2, 2.5, 7.1, 32]}}, "undoped_seebeck_coefficient_microvolt_per_K": {"300 K": -130, "600 K": -64, "900 K": -39}, "undoped_seebeck_coefficient_with_scattering_by_density_of_states_microvolt_per_K": {"300 K": -243, "600 K": -151, "900 K": -110}, "undoped_seebeck_coefficient_by_axis_microvolt_per_K": {"a": {"300 K": -159, "600 K": -58, "900 K": -27}, "b": {"300 K": 6, "600 K": 49, "900 K": 59}, "c": {"300 K": -125, "600 K": -96, "900 K": -77}}, "undoped_conductivity_over_relaxation_time_1e18_per_ohm_m_s": {"300 K": 0.047, "600 K": 0.59, "900 K": 1.8}, "undoped_conductivity_over_relaxation_time_by_axis_1e18_per_ohm_m_s": {"a": {"300 K": 0.064, "600 K": 0.86, "900 K": 2.6}, "b": {"300 K": 0.011, "600 K": 0.16, "900 K": 0.51}, "c": {"300 K": 0.065, "600 K": 0.75, "900 K": 2.2}}, "undoped_carriers_of_each_sign_per_cm3": {"300 K": 2.4e+17, "600 K": 4.3e+18, "900 K": 1.8e+19}, "fermi_level_above_the_conduction_band_bottom_eV": {"300 K": [-0.03, 0.05, 0.21, null], "600 K": [-0.04, 0.01, 0.19, 0.49], "900 K": [-0.03, -0.01, 0.14, 0.45]}, "conductivity_mass_in_electron_masses": {"300 K": [0.22, 0.25, 0.41, null], "600 K": [0.3, 0.32, 0.46, 1.1], "900 K": [0.43, 0.44, 0.55, 1.2]}, "seebeck_mass_in_electron_masses": {"300 K": [0.25, 0.26, 0.36, null], "600 K": [0.3, 0.31, 0.39, 1.1], "900 K": [0.38, 0.39, 0.46, 1.1]}, "highest_power_factor_over_relaxation_time_1e10_W_per_m_K2_s": {"300 K": 3.5, "600 K": 12, "900 K": 20}, "doping_at_that_power_factor_per_cm3": {"300 K": 9e+20, "600 K": 1e+21, "900 K": 1e+21}, "seebeck_coefficient_at_that_power_factor_microvolt_per_K": {"300 K": -37, "600 K": -66, "900 K": -90}, "with_a_coefficient_of_at_least_100_microvolt_per_K": {"highest_power_factor_over_relaxation_time_1e10_W_per_m_K2_s": {"300 K": 2.3, "600 K": 6.2, "900 K": 16}, "doping_at_that_power_factor_per_cm3": {"300 K": 1e+19, "600 K": 6e+19, "900 K": 5e+20}, "seebeck_coefficient_at_that_power_factor_microvolt_per_K": {"300 K": -134, "600 K": -120, "900 K": -100}}, "gap_of_these_bands_eV": 0.16}, "structure": {"cell": {"a": 7.748, "b": 16.053, "c": 7.319}, "sites": [["Ba", "4a", 0, 0, 0.25], ["Ba", "8j", 0.2017, 0.3126, 0], ["Ca", "4b", 0.5, 0, 0.25], ["Ge", "8j", 0.2223, 0.6128, 0]], "relaxed_in": "r²SCAN", "starting_structure": "a calculated one from the Alexandria database"}, "ground_state": {"method": "r²SCAN", "program": "dft", "energy_above_hull_meV_per_atom": 43, "magnetic_order": "none"}, "notes_on_the_results": {"notes": ["The undoped crystal's own electrons and holes change the coefficient by 10 μV/K or more up to 10¹⁸ per cm³ at 300 K, up to 10¹⁹ at 600 K and up to 10²⁰ at 900 K, and the second set's often at heavier doping and lower temperature too. Those values hang on the gap, and on giving electrons and holes the same relaxation time. r²SCAN usually makes a gap too narrow. HSE06 gives these bands a gap of 0.33 eV.", "The bands have a gap of 0.16 eV, against a gap of 0.17 eV without spin–orbit coupling.", "Within 0.3 eV of their bottom, the conduction bands have minima at Γ (one valley).", "The sums count the calculated bands' states within 1.2 eV of the band edges, with BoltzTraP2's limit on the Fermi function's argument (fd._FD_XMAX) set to 60. For the second set, our script finds the mean squared velocity at each energy in bins of 0.005 meV, on up to eight randomly shifted k-meshes.", "BoltzTraP2 interpolated the bands from 287 k-points that symmetry leaves distinct, and misses further points near the edges by about 1 meV. The crystal's lattice planes lie up to 8.0 Å apart, so each k-point near a band edge was put on a line of 16 across the zone, at right angles to those planes. As a check, the sums were repeated with lines of half as many, and with a Fourier series that is smoother from one line to the next, and on a coarser mesh of the interpolated bands, each time with other random shifts. That changes the given tables of Seebeck coefficients and conductivities by 2% or less, with a coefficient's size taken as at least 86 μV/K and at most 500.", "A null Seebeck coefficient at one doping is where the Fermi level would lie over 0.5 eV beyond the gap, which wasn't calculated.", "The highest power factor is sought among the dopings of 10¹⁷ to 10²¹ per cm³ that give the coefficient the carriers' own sign, and leave the Fermi level within 0.5 eV of the gap. At 300, 600 and 900 K it is still rising at one of those limits. At 300, 600 and 900 K its coefficient is under 100 μV/K in size, so the carriers' own conduction of heat would leave a poor thermoelectric.", "The remaining notes are on the crystal's structure and ground state.", "In r²SCAN, a gap as narrow as this crystal's is often half the real one, or less."]}, "run_times": {"this_property": ["r²SCAN+SOC single point with band energies, 4 runs (12 atoms, 48 k-points): from 22 s (bands at 14 k-points) to 39 s (bands at 54 k-points) on 16 vCPUs (AMD EPYC), summing to 2.1 min.", "r²SCAN+SOC single point with band energies (12 atoms, 48 k-points, bands at 178 k-points): 9.2 min on 16 vCPUs (Intel Xeon).", "BoltzTraP2, band interpolation and Boltzmann transport, 4 runs (12 atoms, 16 bands): from 15 s (240 irreducible k-points) to 33 s (287 irreducible k-points) on 4 vCPUs (AMD EPYC), summing to 88 s.", "BoltzTraP2, band interpolation and search for valleys (12 atoms, 16 bands, 115 irreducible k-points): 3 s on 4 vCPUs (Intel Xeon).", "Together these used 3.1 vCPU-hours."]}}